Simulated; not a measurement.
{"formula": "GdCrCl6", "space_group": "C2", "property": "band gap", "method": {"name": "HSE06, without phonons or spin–orbit coupling", "program": "dft", "known_error": "In our tests on 44 magnetic insulators of 3d metals, HSE06 missed the measured gap, mostly an edge of absorption, by 0.7 eV on average, and was usually too wide."}, "notes": ["The least direct gap is taken within one spin.", "HSE06's band edges were sought on its k-mesh, at points where the ground state's bands lie at or near their edges, and where its own levels pointed to a narrower gap. So a place that symmetry doesn't fix is usually taken from those bands, and is only rough.", "Excitations within a partly filled d shell can absorb light far below this gap.", "HSE06 with spin–orbit coupling isn't set up here for magnets.", "Coordinates of k are in the reciprocal axes of the conventional cell.", "The remaining notes are on the crystal's structure and ground state.", "r²SCAN+U+rVV10 can choose the wrong magnetic order, or give one to a crystal that really has none."], "caution": "The crystal's structure or ground state is in some doubt; see the notes after the results.", "values": {"band_gap_eV": 4.02, "gap_type": "indirect", "valence_top_at": "near k = (0.53, 0.05, −0.53)", "conduction_bottom_at": "zone-boundary point k = (0, 1, 0.5)", "least_direct_gap_eV": 4.17, "least_direct_gap_at": "near k = (0.49, 0, −0.46)", "band_gap_with_spin_orbit_eV": null, "sizes_of_the_largest_moments_within_atomic_spheres_μB": {"Gd": 6.96, "Cr": 2.76}}, "structure": {"cell": {"a": 6.455, "b": 11.175, "c": 6.194, "beta": 110.43}, "sites": [["Gd", "2a", 0, 0, 0], ["Cr", "2a", 0, 0.6679, 0], ["Cl", "4c", 0.2203, 0.6685, 0.7661], ["Cl", "4c", 0.2259, 0.8159, 0.2442], ["Cl", "4c", 0.2284, 0.519, 0.241]], "relaxed_in": "r²SCAN+U+rVV10 (U = 1 eV on Cr)", "starting_structure": "a calculated one from the Open Quantum Materials Database"}, "ground_state": {"method": "r²SCAN+U+rVV10", "program": "dft", "energy_above_hull_meV_per_atom": 52, "band_gap_eV": 2.78, "magnetic_order": "ferrimagnetic", "kind_of_order_is_decided_in_this_method": false}, "notes_on_the_results": {"notes": ["Both edges belong to the minority spin.", "The remaining notes are on the crystal's structure and ground state.", "The magnetic order is undecided, since the lowest states are too close to rank with confidence.", "The gap depends on the order: in r²SCAN+U+rVV10 and on the same k-points, another state, with opposed spins and no net moment, has a gap that is 0.25 eV wider."]}, "run_times": {"this_property": ["HSE06 single point with band energies (8 atoms, 36 k-points, bands at 7 k-points, spin-polarised): 40 s on 16 vCPUs (Intel Xeon)."]}}